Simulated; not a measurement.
{"property": "formation energy and charge levels of a defect in a 2D semiconductor or insulator", "host": "monolayer MoTe₂ (2H)", "formula": "MoTe2", "defect": "Al on a site of Mo", "symbol": "Al_Mo", "series": ["Atoms on a site of Mo, in monolayer MoTe₂, with what is put in changing", "Monolayers with Al on the site of a cation, with the host changing"], "method": "Plane-wave PAW DFT in our DFT code, on a free-standing monolayer that repeats only in its plane, with no symmetry and no vibrations. r²SCAN+rVV10 made 119 rough relaxations in a cell of 36 sites at one k-point, from different sites, remade bonds, random moves and net spins, and from the lowest neutral shapes among 120 relaxations in the learned potential PET-MAD and in another. r²SCAN+rVV10 relaxed the lowest few at each charge in the main cell of 108 sites at Γ, and HSE06, which has no dispersion here, relaxed the lowest few of those, and each charge's shape at the next. r²SCAN+rVV10 also tried HSE06's lowest. rev-vdW-DF2 relaxed only r²SCAN+rVV10's lowest, or failing that HSE06's. Each of these three functionals has its own lattice, which is held. Forces were brought under 0.025 eV/Å. The charges from −2 to +2 were tried. The screened hybrid is a single point on HSE06's structure. It is r²SCAN with a share of exact exchange that follows the sheet's calculated screening, from 5% at short range to 100% at long range. Spin–orbit coupling is only in the values that name it, which are single points with any moment along the normal. Each listed charge's lowest state in the main cell was tested by our DFT code's search for lower electronic states. A charged cell is corrected to a lone defect by our own form of the dielectric-slab correction (after Komsa and others, Phys. Rev. X 4, 031044), with r²SCAN+rVV10's static polarisabilities and the far atoms' potentials.", "lab_check_and_known_error": "This kind missed its lab check for levels, sites and ionisation energies, and passed it for the type of doping. The levels were measured by tunnelling in Mo and W dichalcogenides on substrates, while these sheets are free, and are themselves uncertain by 0.1 to 0.35 eV. With spin–orbit shifts added, HSE06's one-electron levels missed 21 measured depths by 0.30 eV on average (14% of the gap, against a mark of 10%), mostly by being shallower, and ordered 87% of clearly different pairs rightly. Its charge transition levels missed 12 by 0.29 eV (15%), the screened hybrid's by 0.27 (14%), and both ordered only 55% rightly. HSE06 had the measured type of doping in 24 of 26 cases, and the site, shape or spin in 10 of 14, some of them measured on thicker crystals, and two hosts' ionisation energies missed by 3% on average. Before doubtful measurements were set aside those were 25 of 29, 10 of 15 and, for three hosts, 6%. No formation energy was checked against a measurement. In r²SCAN+rVV10, and mostly in Mo and W dichalcogenides, a cell about twice as large moved formation energies and levels by 0.02 eV on average (under 1% of the mean energy or gap), though a shallow carrier's can move by 0.2. In that functional VASP repeated 49 formation energies to 0.02 eV on average (0.7% of their mean size), and 99 levels to under 0.01 eV (0.3% of the gap). In 59 cases from across this kind, a search with three times the starts found an HSE06 state that was over 0.1 eV lower (4% of a typical gap) at 10 of 195 charges, by up to 0.85 eV, though at none in a Mo or W dichalcogenide.", "definitions": "A defect counts as named while its guests stay near their sites and no other atom leaves its own by most of a bond. Other defects of the same atoms, such as swaps, weren't searched in full. Charge transition levels are thermodynamic, between the lowest shapes and spins found at each charge, and include the weakly screened energy of charging a sheet in vacuum. Of the band gaps, only the screened hybrid's and G₀W₀'s have that energy too, so a level just beyond another method's edge (a negative depth) can be inside a free sheet's gap. The screened hybrid's depths can be a few tenths of an eV too large, as its gap is mostly wider than G₀W₀'s and lacks spin–orbit coupling. A substrate or a dielectric would narrow the gap, and make donors and acceptors shallower. A carrier spreads over the cell if its mean weight on the outer half of the atoms is over 60% of that on all. A charge that is only such a carrier isn't counted, and a method that doesn't hold a charge has no value for its levels. A defect that is positive at mid-gap acts as a donor, and one that is negative as an acceptor, while a neutral one may still be a deep trap. There two charges are given where a level lies within 0.1 eV, and a neutral defect's spread carrier counts as given up. The screening length is 2π times the in-plane polarisability. One-electron levels are Kohn–Sham eigenvalues above that method's valence band, aligned by the far atoms with no charge correction. They're among the ten bands on either side of the last filled one, less those that spread over the cell. Without spin or spin–orbit coupling each holds two electrons. HSE06's solid reservoirs have r²SCAN+rVV10's cells, which are scaled to its own minimum unless they hold layers, chains or molecules. In a limit that is rich in one of the host's elements, the monolayer sets the other's, and no further compound is considered. A method in which the monolayer is unstable against its elements has no such limits. Heights count from the bent sheet, and nearest atoms are in Å from the defect's middle, with z along the normal. Moments are Hirshfeld's. A small v is a vacancy.", "notes": ["Al_Mo(+1) has another spin within 0.05 eV in HSE06, so its spin is undecided.", "Al_Mo(0) has another spin within 0.05 eV in HSE06, so its spin is undecided.", "Al_Mo(-1) is counted, in r²SCAN+rVV10 and the runs that start from it, with another shape. There: One Al lies 0.32 Å along the normal and 0.62 Å sideways from a site of Mo, with 5 Te at 2.65 (×2), 2.69 (×2) and 2.76 Å and 2 Mo at 3.10 Å. From it, that site's other neighbours are 1 Te at 3.75 Å.", "Al_Mo(-1) has another spin within 0.05 eV in HSE06, so its spin is undecided.", "Al_Mo(-1) has opposed moments in HSE06, which favours them, so it may be a broken-symmetry stand-in for the true spin state. Its largest moment is 0.7 μB there, and 0.6 in r²SCAN+rVV10.", "Al_Mo(-2) has opposed moments in HSE06, which favours them, so it may be a broken-symmetry stand-in for the true spin state. Its largest moment is 0.7 μB there, and 0.6 in r²SCAN+rVV10.", "In HSE06 the level to the charge +2 lies well inside the valence band, and isn't listed.", "In HSE06 the charge +1 is stable over less than 0.15 eV, which is within the method's error."], "host_values": {"lattice_constants_Å": {"HSE06": [3.512], "r²SCAN+rVV10": [3.54], "rev-vdW-DF2": [3.538]}, "bonds_in_HSE06_Å": {"Mo–Te": [2.7]}, "band_gap_eV": {"HSE06": 1.57, "screened hybrid": 1.9, "r²SCAN+rVV10": 1.17, "rev-vdW-DF2": 1.11, "r²SCAN+rVV10 with spin–orbit coupling": 1.04, "G₀W₀ from r²SCAN, on HSE06's structure": 1.67}, "valence_band_from_the_vacuum_eV": {"HSE06": -5.22, "screened hybrid": -5.4, "r²SCAN+rVV10": -5.08, "rev-vdW-DF2": -5.08, "r²SCAN+rVV10 with spin–orbit coupling": -4.95}, "static_screening_length_in_r²SCAN+rVV10_Å": 67.6, "carriers_trapped_by_the_perfect_sheet": {"about": "In the same cells and methods, the sheet with no defect was searched for a pair of holes or of electrons that traps itself, from joined atoms and broken bonds, and in HSE06 for a single carrier, from a few distortions. A positive depth means that they are lower trapped than in the band, and a negative one that the state is metastable. No barrier to trapping was calculated, and none of this was checked against a measurement.", "states": [{"carriers": "an electron", "structure_in_HSE06": "No bond is made or broken. The largest moment is 0.78 μB, on Mo.", "transition": "(0/-1)", "below_the_conduction_band_eV": {"HSE06": -0.06, "screened hybrid": 0.02}}, {"carriers": "two electrons", "structure_in_HSE06": "No bond is made or broken. The largest moment is 0.80 μB, on Mo.", "transition": "(0/-2)", "below_the_conduction_band_eV": {"HSE06": -0.33, "screened hybrid": -0.24}}]}, "formation_energy_eV_per_formula_unit": {"HSE06": -1.0, "r²SCAN+rVV10": -0.66, "rev-vdW-DF2": -0.53}}, "formation_energy_when_neutral_eV": {"from fcc Al and bcc Mo": {"HSE06": 2.24, "r²SCAN+rVV10": 2.16, "rev-vdW-DF2": 2.26}, "on the two limits": "They are lower bounds, since a guest's own compounds with the host's elements may form first, which can raise them by several eV.", "Mo-rich, with Al from fcc Al": {"HSE06": 2.24, "r²SCAN+rVV10": 2.16, "rev-vdW-DF2": 2.26}, "Te-rich, with Al from fcc Al": {"HSE06": 1.24, "r²SCAN+rVV10": 1.5, "rev-vdW-DF2": 1.73}}, "charge_with_the_Fermi_level_at_mid_gap": {"HSE06": "0 or -1", "screened hybrid": "0", "r²SCAN+rVV10": "0", "rev-vdW-DF2": "0 or -1"}, "charges_stable_within_the_gap": {"HSE06": [1, 0, -1, -2], "screened hybrid": [1, 0, -1, -2]}, "charge_transition_levels": [{"transition": "(+1/0)", "from_the_vacuum_eV": {"HSE06": -5.21, "screened hybrid": -5.21, "r²SCAN+rVV10": -5.23, "rev-vdW-DF2": -5.24, "r²SCAN+rVV10 with spin–orbit coupling": -5.21}, "above_the_valence_band_eV": {"HSE06": 0.0, "screened hybrid": 0.19, "r²SCAN+rVV10": -0.16, "rev-vdW-DF2": -0.16, "r²SCAN+rVV10 with spin–orbit coupling": -0.26}, "below_the_conduction_band_eV": {"HSE06": 1.57, "screened hybrid": 1.72, "r²SCAN+rVV10": 1.33, "rev-vdW-DF2": 1.27, "r²SCAN+rVV10 with spin–orbit coupling": 1.3}}, {"transition": "(0/-1)", "caution": "Some of these results are doubtful; see the notes after them.", "from_the_vacuum_eV": {"HSE06": -4.35, "screened hybrid": -4.3, "r²SCAN+rVV10": -4.37, "rev-vdW-DF2": -4.48, "r²SCAN+rVV10 with spin–orbit coupling": -4.35}, "above_the_valence_band_eV": {"HSE06": 0.87, "screened hybrid": 1.09, "r²SCAN+rVV10": 0.7, "rev-vdW-DF2": 0.6, "r²SCAN+rVV10 with spin–orbit coupling": 0.59}, "below_the_conduction_band_eV": {"HSE06": 0.7, "screened hybrid": 0.81, "r²SCAN+rVV10": 0.47, "rev-vdW-DF2": 0.5, "r²SCAN+rVV10 with spin–orbit coupling": 0.44}, "notes_on_the_results": {"caution": ["At the charge -1, r²SCAN+rVV10 has another shape or spin than HSE06, and rev-vdW-DF2 starts from that."]}}, {"transition": "(-1/-2)", "caution": "Some of these results are doubtful; see the notes after them.", "from_the_vacuum_eV": {"HSE06": -3.81, "screened hybrid": -3.76, "r²SCAN+rVV10": -3.79, "rev-vdW-DF2": -3.85, "r²SCAN+rVV10 with spin–orbit coupling": -3.77}, "above_the_valence_band_eV": {"HSE06": 1.4, "screened hybrid": 1.64, "r²SCAN+rVV10": 1.29, "rev-vdW-DF2": 1.23, "r²SCAN+rVV10 with spin–orbit coupling": 1.17}, "below_the_conduction_band_eV": {"HSE06": 0.17, "screened hybrid": 0.26, "r²SCAN+rVV10": -0.11, "rev-vdW-DF2": -0.12, "r²SCAN+rVV10 with spin–orbit coupling": -0.14}, "notes_on_the_results": {"caution": ["At the charge -1, r²SCAN+rVV10 has another shape or spin than HSE06, and rev-vdW-DF2 starts from that."]}}], "agreement_of_the_methods": "HSE06, r²SCAN+rVV10 and rev-vdW-DF2 agree on the sign of the formation energy from the elements, and span 0.10 eV, or 4% of the largest. HSE06, screened hybrid, r²SCAN+rVV10 and rev-vdW-DF2 agree on its charge at mid-gap, though a level lies close to there. From the vacuum, the 4 functionals' (+1/0) levels span 0.03 eV, or 2% of HSE06's gap. From the vacuum, the 4 functionals' (0/-1) levels span 0.18 eV, or 11% of HSE06's gap. From the vacuum, the 4 functionals' (-1/-2) levels span 0.09 eV, or 6% of HSE06's gap.", "states": [{"charge": 1, "method": "HSE06", "net_spin_μB": 4, "structure": "One Al lies 0.16 Å along the normal and 0.41 Å sideways from a site of Mo, with 5 Te at 2.67 (×2), 2.69 (×2) and 2.75 Å. From it, that site's other neighbours are 1 Te at 3.24 Å.", "largest_moments_μB": ["Mo 0.53", "Mo 0.53", "Mo 0.50", "Te 0.50", "Mo 0.50", "Mo 0.45", "Mo 0.45"], "Bader_charges_e": ["Al +1.94"], "one_electron_levels_in_the_gap_eV": {"HSE06": ["1.04: up, empty, 73% on Mo, 27% on Te", "1.39: up, empty, 60% on Mo, 38% on Te", "1.44: up, empty, 60% on Mo, 39% on Te", "0.67: down, empty, 77% on Te, 19% on Mo", "0.83: down, empty, 67% on Mo, 28% on Te, 5% on Al", "0.96 (×2): down, empty, 68% on Mo, 30% on Te"], "r²SCAN+rVV10 with spin–orbit coupling": ["0.23: empty", "0.32: empty", "0.42: empty", "0.47: empty", "0.66: empty", "0.99: empty", "1.03: empty"]}, "charge_correction_eV": 0.64, "nearest_atoms": ["Al 0.00 0.00 -0.18", "Te 0.00 2.41 -1.49", "Te -1.95 -0.68 -1.87", "Te 1.95 -0.68 -1.87", "Te -1.85 -0.61 1.68", "Te 1.85 -0.61 1.68", "Te 0.00 2.61 1.74", "Mo -1.86 -2.75 -0.06", "Mo 1.86 -2.75 -0.06", "Mo 3.70 0.40 -0.04", "Mo -3.70 0.40 -0.04", "Mo -1.87 3.63 0.06", "Mo 1.87 3.63 0.06", "Te 0.00 -3.66 -1.82", "Te 0.00 -3.63 1.72"], "next_states_found": [{"higher_by_eV": {"HSE06": 0.01}, "net_spin_μB": 4, "structure": "One Al lies 0.33 Å sideways from a site of Mo, with 6 Te at 2.69 (×4) and 2.91 (×2) Å."}, {"higher_by_eV": {"HSE06": 0.03}, "net_spin_μB": 2, "structure": "One Al lies 0.32 Å sideways from a site of Mo, with 6 Te at 2.69 (×4), 2.88 and 2.91 Å. Its moments are opposed (a broken-symmetry state), so this isn't a true gap between multiplets."}]}, {"charge": 0, "method": "HSE06", "net_spin_μB": 3, "structure": "One Al lies on a site of Mo, with 6 Te at 2.76 Å.", "largest_moments_μB": ["Mo 0.52", "Mo 0.51", "Mo 0.51", "Mo 0.51", "Mo 0.51", "Mo 0.51", "Mo 0.18"], "Bader_charges_e": ["Al +1.98"], "one_electron_levels_in_the_gap_eV": {"HSE06": ["1.08: up, empty, 73% on Mo, 26% on Te", "1.49 (×2): up, empty, 59% on Mo, 39% on Te", "0.00 (×2): down, filled, 79% on Te, 15% on Mo, 6% on Al", "1.01: down, empty, 74% on Mo, 22% on Te", "1.05 (×2): down, empty, 68% on Mo, 30% on Te"], "r²SCAN+rVV10 with spin–orbit coupling": ["0.47: empty", "0.51: empty", "0.56: empty", "0.70: empty"]}, "nearest_atoms": ["Al 0.00 0.00 -0.01", "Te 0.00 2.13 1.75", "Te -1.85 -1.07 -1.75", "Te 1.85 -1.07 1.75", "Te -1.85 -1.07 1.75", "Te 0.00 2.14 -1.75", "Te 1.85 -1.07 -1.76", "Mo 1.86 -3.17 0.00", "Mo -1.86 -3.17 0.00", "Mo -1.82 3.20 0.00", "Mo 3.68 -0.03 0.00", "Mo 1.82 3.20 0.00", "Mo -3.68 -0.03 0.00"], "next_states_found": [{"higher_by_eV": {"HSE06": 0.03}, "net_spin_μB": 1, "structure": "One Al lies on a site of Mo, with 6 Te at 2.76 Å. Its moments are opposed (a broken-symmetry state), so this isn't a true gap between multiplets."}, {"higher_by_eV": {"HSE06": 0.11}, "net_spin_μB": 3, "structure": "One Al lies 0.20 Å along the normal and 0.78 Å sideways from a site of Mo, with 5 Te at 2.64 (×2), 2.66 (×2) and 2.90 Å and 2 Mo at 2.94 Å. From it, that site's other neighbours are 1 Te at 3.61 Å. Of the host's atoms, these have drawn together: Te–Te from 3.57 to 3.16 Å."}]}, {"charge": -1, "method": "HSE06", "net_spin_μB": 2, "structure": "One Al lies on a site of Mo, with 6 Te at 2.75 (×4) and 2.78 (×2) Å.", "largest_moments_μB": ["Mo -0.70", "Mo 0.64", "Mo 0.60", "Mo 0.60", "Mo 0.58", "Mo 0.40", "Mo 0.18"], "Bader_charges_e": ["Al +1.99"], "one_electron_levels_in_the_gap_eV": {"HSE06": ["0.03: up, filled, 79% on Te, 15% on Mo, 6% on Al", "0.06 (×2): up, filled, 52% on Te, 44% on Mo", "0.24: up, filled, 69% on Mo, 30% on Te", "1.18: up, empty, 68% on Mo, 30% on Te", "1.50: up, empty, 60% on Mo, 38% on Te", "0.06 (×2): down, filled, 79% on Te, 15% on Mo, 6% on Al", "0.23: down, filled, 68% on Mo, 30% on Te", "1.03: down, empty, 71% on Mo, 26% on Te", "1.22: down, empty, 68% on Mo, 30% on Te"], "r²SCAN+rVV10 with spin–orbit coupling": ["0.03: filled", "0.12 (×2): filled", "0.16: filled", "0.64: empty", "0.69: empty", "0.78: empty"]}, "charge_correction_eV": 0.66, "nearest_atoms": ["Al 0.00 0.00 0.00", "Te -0.01 2.12 1.75", "Te 1.83 -1.07 1.75", "Te -0.01 2.12 -1.75", "Te 1.83 -1.07 -1.75", "Te -1.87 -1.08 -1.74", "Te -1.87 -1.09 1.74", "Mo 3.66 -0.02 0.00", "Mo -1.81 3.19 0.00", "Mo 1.81 3.20 0.00", "Mo -3.70 -0.04 0.00", "Mo 1.89 -3.16 0.00", "Mo -1.94 -3.18 0.00"], "next_states_found": [{"higher_by_eV": {"HSE06": 0.01}, "net_spin_μB": 0, "structure": "One Al lies on a site of Mo, with 6 Te at 2.74 (×4) and 2.78 (×2) Å. Its moments are opposed (a broken-symmetry state), so this isn't a true gap between multiplets."}, {"higher_by_eV": {"HSE06": 0.05}, "net_spin_μB": 2, "structure": "One Al lies 0.30 Å along the normal and 0.56 Å sideways from a site of Mo, with 5 Te at 2.64 (×2), 2.68 (×2) and 2.74 Å and 2 Mo at 3.13 Å. From it, that site's other neighbours are 1 Te at 3.65 Å."}]}, {"charge": -2, "method": "HSE06", "net_spin_μB": 1, "structure": "One Al lies on a site of Mo, with 6 Te at 2.72 (×2) and 2.76 (×4) Å.", "largest_moments_μB": ["Mo 0.73", "Mo 0.73", "Mo -0.70", "Mo -0.70", "Mo 0.56", "Mo 0.56", "Mo 0.16"], "Bader_charges_e": ["Al +1.99"], "one_electron_levels_in_the_gap_eV": {"HSE06": ["0.06: up, filled, 71% on Mo, 27% on Te", "0.11: up, filled, 80% on Te, 14% on Mo, 6% on Al", "0.15: up, filled, 79% on Te, 15% on Mo, 6% on Al", "0.22: up, filled, 69% on Mo, 29% on Te", "0.25: up, filled, 70% on Mo, 29% on Te", "1.31: up, empty, 60% on Mo, 38% on Te", "0.11 (×2): down, filled, 79% on Te, 15% on Mo, 6% on Al", "0.17: down, filled, 70% on Mo, 29% on Te", "0.34: down, filled, 67% on Mo, 30% on Te", "1.34: down, empty, 69% on Mo, 30% on Te"], "r²SCAN+rVV10 with spin–orbit coupling": ["0.01 (×3): filled", "0.05 (×2): filled", "0.19 (×2): filled", "0.27 (×2): filled", "0.77: empty", "0.98: empty"]}, "charge_correction_eV": 2.64, "nearest_atoms": ["Al 0.00 0.00 0.00", "Te 0.00 2.09 1.74", "Te 0.00 2.09 -1.75", "Te 1.85 -1.09 1.74", "Te -1.85 -1.09 -1.74", "Te 1.85 -1.09 -1.75", "Te -1.85 -1.09 1.75", "Mo 1.81 3.20 0.00", "Mo -1.81 3.20 0.00", "Mo 3.68 -0.06 0.00", "Mo -3.68 -0.06 0.00", "Mo 1.95 -3.19 0.00", "Mo -1.95 -3.19 0.00"], "next_states_found": [{"higher_by_eV": {"HSE06": 0.11}, "net_spin_μB": 1, "structure": "One Al lies 0.29 Å along the normal and 0.56 Å sideways from a site of Mo, with 5 Te at 2.65 (×2), 2.67 (×2) and 2.73 Å and 2 Mo at 3.16 Å. From it, that site's other neighbours are 1 Te at 3.57 Å. Its moments are opposed (a broken-symmetry state), so this isn't a true gap between multiplets."}, {"higher_by_eV": {"HSE06": 0.2}, "net_spin_μB": 3, "structure": "One Al lies 0.05 Å sideways from a site of Mo, with 6 Te at 2.74 (×4) and 2.80 (×2) Å. Its moments are opposed (a broken-symmetry state), so this isn't a true gap between multiplets."}]}], "lowest_neutral_shapes_of_the_search": [{"method": "r²SCAN+rVV10, roughly, in the small cell", "above_the_lowest_eV": 0.0, "net_spin_μB": 3, "structure": "One Al lies on a site of Mo, with 6 Te at 2.76 (×4) and 2.78 (×2) Å."}, {"method": "r²SCAN+rVV10, roughly, in the small cell", "above_the_lowest_eV": 0.07, "net_spin_μB": 3, "structure": "One Al lies 0.21 Å along the normal and 0.79 Å sideways from a site of Mo, with 5 Te at 2.65 (×2), 2.68 (×2) and 2.88 Å and 2 Mo at 2.92 and 2.95 Å. From it, that site's other neighbours are 1 Te at 3.67 Å."}, {"method": "r²SCAN+rVV10, roughly, in the small cell", "above_the_lowest_eV": 0.1, "net_spin_μB": 3, "structure": "One Al lies 0.86 Å sideways from a site of Mo, with 4 Te at 2.64 Å and 2 Mo at 2.92 Å. From it, that site's other neighbours are 2 Te at 3.32 and 3.34 Å."}, {"method": "r²SCAN+rVV10, roughly, in the small cell", "above_the_lowest_eV": 0.37, "net_spin_μB": 1, "structure": "One Al lies 1.06 Å sideways from a site of Mo, with 4 Te at 2.64 Å and 2 Mo at 2.80 Å. From it, that site's other neighbours are 2 Te at 3.34 Å. Of the host's atoms, these have drawn together: Te–Te from 3.59 to 2.78 Å."}], "run_times": ["r²SCAN+rVV10 single point in our DFT code (36 atoms): 14 s on 4 vCPUs (AMD EPYC).", "r²SCAN+rVV10 rough relaxations of the search, up to eight in turn, in our DFT code, 27 runs (36 atoms): 67 to 1,722 s each on 4 vCPUs (AMD EPYC, Intel Xeon).", "relaxations with a learned potential, and not DFT (36 atoms): 10 s on one shared H100.", "relaxations with the learned potential PET-MAD, and not DFT (36 atoms): 37 s on 16 vCPUs (Intel Xeon).", "r²SCAN+rVV10 single point in our DFT code, 7 runs (108 atoms): 43 to 326 s each on 16 vCPUs (AMD EPYC, Intel Xeon).", "r²SCAN+rVV10 relaxation in our DFT code, 22 runs (108 atoms): 118 to 451 s each on 16 vCPUs (AMD EPYC, Intel Xeon).", "HSE06 single point in our DFT code (108 atoms): 14 s on one H100.", "HSE06 relaxation in our DFT code, 20 runs (108 atoms): 13 to 54 s each on one H200.", "HSE06 relaxation in our DFT code (108 atoms): 3,089 s on 16 vCPUs (Intel Xeon).", "HSE06 relaxation in our DFT code, 2 runs (108 atoms): 22 to 41 s each on one H100.", "HSE06 search for a lower electronic state in our DFT code, 3 runs (108 atoms): 52 to 61 s each on one H100.", "r²SCAN+rVV10 search for a lower electronic state in our DFT code, 12 runs (108 atoms): 478 to 5,644 s each on 16 vCPUs (AMD EPYC, Intel Xeon).", "screened hybrid single point in our DFT code (108 atoms): 31 s on one H200.", "screened hybrid single point with a search for a lower electronic state in our DFT code (108 atoms): 153 s on one H100.", "rev-vdW-DF2 single point in our DFT code (108 atoms): 26 s on 16 vCPUs (AMD EPYC).", "rev-vdW-DF2 relaxation with a search for a lower electronic state in our DFT code, 5 runs (108 atoms): 204 to 857 s each on 16 vCPUs (AMD EPYC, Intel Xeon).", "r²SCAN+rVV10 spin–orbit single point in our DFT code (108 atoms): 15 s on one H200.", "r²SCAN+rVV10 spin–orbit single point with a search for a lower electronic state in our DFT code (108 atoms): 91 s on one H100.", "HSE06 search for a lower electronic state in our DFT code, 4 runs (108 atoms): 53 to 59 s each on one H200.", "screened hybrid single point with a search for a lower electronic state in our DFT code (108 atoms): 7,272 s on 32 vCPUs (Intel Xeon).", "r²SCAN+rVV10 spin–orbit single point with a search for a lower electronic state in our DFT code (108 atoms): 2,032 s on 32 vCPUs (Intel Xeon).", "screened hybrid single point with a search for a lower electronic state in our DFT code, 3 runs (108 atoms): 144 to 181 s each on one H200.", "r²SCAN+rVV10 spin–orbit single point with a search for a lower electronic state in our DFT code, 3 runs (108 atoms): 55 to 67 s each on one H200."]}